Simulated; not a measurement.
{"formula": "FeCu6Zn5", "space_group": "Cmmm", "property": "orbital make-up of the electronic states", "method": {"name": "r²SCAN, with Löwdin's projections of the states", "program": "our DFT code", "known_error": "In our tests on 61 crystals, our DFT code and VASP agreed within 0.05 eV on a centre and 1 point on a share nine times in ten, but another choice of orbitals often changes a share by 10 to 60% of itself, and typically moves a centre by 0.1 eV, or by 0.3 for an early metal's d and 0.7 for a metal's p."}, "notes": ["Our DFT code projects the states on free atoms' orbitals, made orthogonal by Löwdin's method, and our own script averages over energy, so counts and shares are approximate.", "A shell's centre is the mean energy of the middle 80% of its filled states, over all its element's atoms, and its marks are the means around their 10% and 90% points. Its count includes its share of the bonds, so a formally empty shell has one too.", "In our tests against measurement (in arXiv:1505.05245 and arXiv:2007.11150), r²SCAN put the d states of Zn and Cd 1.6 to 3.2 eV too high.", "Energies are from the Fermi level, and states are counted down to −12 eV, or −17 for Zn 3d. A shell may have gaps between its marks, so its centre is a mean and needn't be a level. Weight in a distant band can pull a mark far out, and the centre too.", "Densities of states are of both spins, and are converged to about 5%, except beside narrow peaks and in dips. Those at the Fermi level are averaged over about 0.1 eV, so beside a steep edge they take in its tail.", "The remaining notes are on the crystal's structure and ground state.", "r²SCAN puts the magnetic metals Cr, Fe and Co too low in energy beside many of their compounds, so one that has been made can seem unstable, most of all where that element is among its competing phases.", "r²SCAN can give a metal moments that are too large, or that the real one lacks, and can choose the wrong order."], "caution": "Some of these results are doubtful; see the notes after them.", "structure": {"cell": {"a": 4.135, "b": 12.441, "c": 5.776}, "sites": [["Fe", "2a", 0, 0, 0], ["Cu", "4l", 0, 0.5, 0.2488], ["Cu", "8n", 0, 0.1678, 0.2484], ["Zn", "2d", 0, 0, 0.5], ["Zn", "4i", 0, 0.3362, 0], ["Zn", "4j", 0, 0.3344, 0.5]], "relaxed_in": "r²SCAN", "starting_structure": "a calculated one from the Alexandria database"}, "values": {"filled_shells": {"Fe 3d": {"electrons_per_atom": 6.7, "centre_eV": -3.14, "lower_mark_eV": -4.9, "upper_mark_eV": -0.7}, "Cu 3d": {"electrons_per_atom": 9.8, "centre_eV": -3.46, "lower_mark_eV": -4.7, "upper_mark_eV": -2.6}, "Zn 3d": {"electrons_per_atom": 10.0, "centre_eV": -7.76, "lower_mark_eV": -8.2, "upper_mark_eV": -7.1}}, "states_at_the_fermi_level_per_eV_per_atom": 0.32, "mean_states_per_eV_per_atom_in_ranges_from_the_fermi_level": {"−1.5 to 0 eV": 0.36, "−0.3 to 0 eV": 0.3, "0 to 0.3 eV": 0.38, "0 to 1.5 eV": 0.33}, "shares_at_the_fermi_level_percent": {"Fe 3d": 30, "Cu 3d": 13, "Zn 3d": 1, "the rest": 56}, "states_at_the_fermi_level_per_eV_per_atom_of_its_element": {"Fe 3d": 1.17, "Cu 3d": 0.084, "Zn 3d": 0.007}}, "ground_state": {"method": "r²SCAN", "program": "our DFT code", "energy_above_hull_meV_per_atom": 57, "magnetic_order": "ferromagnetic", "kind_of_order_is_decided_in_this_method": false}, "notes_on_the_results": {"notes": ["Within 1.5 eV of the Fermi level the density of states, per eV and atom and averaged over about 0.1 eV, is highest (0.41) at the lower end of that range. Within 1.5 eV of the Fermi level it is lowest (0.26) at the upper end of that range.", "The rest of the states lies in shells that aren't named, such as most elements' outer s, or in no orbital, as between the atoms. At the Fermi level it is so large that the named shells are a poor description. Most metals' empty p shells aren't projected on, so their neighbours' counts and shares take in part of that weight.", "The remaining notes are on the crystal's structure and ground state.", "The crystal's relaxation moved far from the starting structure.", "The magnetic order is undecided, since the states that were compared may fill their orbitals differently."]}, "run_times": {"this_property": ["Our DFT code, r²SCAN single point with density of states (12 atoms, 486 k-points, 3,468-point k-mesh for the density of states, spin-polarised): 2.7 min on 16 vCPUs (Intel Xeon)."]}}